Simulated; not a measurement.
{"formula": "Yb2Te2S2O13", "space_group": "P-1", "property": "refractive index and optical absorption", "method": {"name": "r²SCAN by independent particles, moved to HSE06's gap, without excitons, local fields, phonons or spin–orbit coupling", "program": "dft", "known_error": "We have no test on compounds of ytterbium, and in our tests on 54 other crystals with direct gaps over 1.2 eV, it missed the refractive index measured below the gap by 3% on average."}, "notes": ["Spin–orbit coupling, which is left out, splits a partly filled f shell, and may change the gap and this spectrum markedly.", "The onsets share the error of HSE06's gap. We have no test on such magnets, and in our tests on 44 magnetic insulators of 3d metals HSE06 missed the measured gap by 0.7 eV on average.", "Coordinates of k are in the reciprocal axes of the conventional cell.", "The remaining notes are on the crystal's structure and ground state.", "r²SCAN binds trivalent Yb too weakly, by about 0.6 eV for each Yb atom beyond its usual error, and divalent YbCl₂ by 0.4, in our tests against measurement. It also puts Yb's filled 4f levels too high, which narrows the gap of a compound of divalent Yb or closes it.", "Beside the open 4f shell of trivalent Ce, Eu or Yb, the gap in r²SCAN usually opens at the 4f levels, and was 4 to 8 times too narrow in our tests on five oxides.", "With spin–orbit coupling a gap in r²SCAN is usually too narrow, so it needn't be nearer the real one than the gap without.", "r²SCAN can choose the wrong magnetic order, or give one to a crystal that really has none."], "caution": "Some of these results are doubtful; see the notes after them.", "structure": {"cell": {"a": 5.346, "b": 8.232, "c": 13.24, "alpha": 88.9, "beta": 87.7, "gamma": 72.56}, "sites": [["Yb", "2i", 0.0935, 0.2328, 0.3801], ["Yb", "2i", 0.2369, 0.2226, 0.8741], ["Te", "2i", 0.4455, 0.5758, 0.3653], ["Te", "2i", 0.4573, 0.4464, 0.117], ["S", "2i", 0.1097, 0.0854, 0.1267], ["S", "2i", 0.2695, 0.0739, 0.6217], ["O", "2i", 0.0438, 0.1908, 0.219], ["O", "2i", 0.112, 0.9776, 0.8952], ["O", "2i", 0.1263, 0.5892, 0.1331], ["O", "2i", 0.1435, 0.1599, 0.7153], ["O", "2i", 0.1576, 0.9389, 0.5945], ["O", "2i", 0.1563, 0.1971, 0.0441], ["O", "2i", 0.2208, 0.2045, 0.54], ["O", "2i", 0.256, 0.5623, 0.5745], ["O", "2i", 0.3079, 0.4034, 0.3323], ["O", "2i", 0.3489, 0.9422, 0.1411], ["O", "2i", 0.3906, 0.4058, 0.9616], ["O", "2i", 0.4111, 0.4173, 0.7713], ["O", "2i", 0.4457, 0.9965, 0.3653]], "relaxed_in": "r²SCAN", "starting_structure": "a measured one from the Crystallography Open Database"}, "values": {"refractive_index_at_long_wavelengths": 1.7, "electronic_permittivity": 2.89, "refractive_index_at_589_nm": 1.72, "refractive_index_at_589_nm_by_polarisation": {"nearly perpendicular to the ac plane": 1.68, "at 15° from a": 1.73, "at 13° from c": 1.74}, "birefringence_at_long_wavelengths": 0.058, "birefringence_at_589_nm": 0.061, "abbe_number": 54, "onset_of_direct_absorption_at_1_per_μm_eV": 4.3, "onset_above_band_gap_eV": 0.0, "onset_of_direct_absorption_at_10_per_μm_eV": 7.84, "direct_absorption_at_589_nm_per_μm": 0, "efficiency_of_an_ideal_solar_cell_0.5_μm_thick_by_direct_absorption_percent": 0.0}, "ground_state": {"method": "r²SCAN", "program": "dft", "energy_above_hull_meV_per_atom": 0, "magnetic_order": "antiferromagnetic", "kind_of_order_is_decided_in_this_method": false}, "notes_on_the_results": {"notes": ["The shift to HSE06's gap, of 3.39 eV, is probably set by d or f levels. It would then be false for the other transitions, and this spectrum far from the real one.", "Every transition is moved up by 3.39 eV, which makes the least direct gap 4.30 eV, as in HSE06. That is also its band gap.", "The transition across r²SCAN's least direct gap, at a point near k = (0.46, 0.27, −0.08), is forbidden or nearly so: its Kane energy 2|p|²/m is under 0.01 eV. No transition at that point up to 3.0 eV higher has a mean Kane energy of 1 eV.", "The polarisations' onsets lie close together: their spread, from where one reaches 1 per μm to where all do, is 0.02 eV.", "Up to 11 eV, the mean ε₂, smoothed by 0.1 eV, has a peak of 2.6 at 9.2 eV.", "The shift exceeds the gap that it corrects, so the strength of the absorption near the edge is uncertain. Where that absorption is strong, the index is uncertain too, even at long wavelengths. In a magnet one shift for all transitions is crude, and those within an ion's own shell, which colour many such crystals, are missing. If p, d or f levels of Te form a band edge, spin–orbit coupling mixes them, which can brighten a weak or forbidden transition, though not one that parity forbids. r²SCAN misplaces the f levels of Yb, so the transitions from or to them are unreliable.", "The remaining notes are on the crystal's structure and ground state.", "The magnetic order is undecided, since the lowest states are too close to rank with confidence.", "The ground state's band edges weren't searched for again with spin–orbit coupling, so its gap with that may be too wide."]}, "run_times": {"this_property": ["HSE06 single point with band energies, with its SCF unconverged (38 atoms, 16 k-points, bands at 6 k-points, spin-polarised): 3.0 min on 32 vCPUs (AMD EPYC).", "HSE06 single point with band energies (38 atoms, 16 k-points, bands at 6 k-points, spin-polarised): 73 min on 32 vCPUs (AMD EPYC).", "r²SCAN single point with independent-particle optics, with its SCF unconverged, 4 runs (38 atoms, 84 k-points, spin-polarised): from 22 min to 50 min (both of those: 137 empty bands) on 16 vCPUs (AMD EPYC), summing to 2.4 h.", "r²SCAN single point with independent-particle optics, 2 runs (38 atoms, 84 k-points, spin-polarised): 34 min (1 k-point for the optics, 69 empty bands) and 51 min (137 empty bands, k·p interpolation between the k-points) on 32 vCPUs.", "Together these used 124 vCPU-hours."]}}